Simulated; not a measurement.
{"formula": "Y4RhPd3", "space_group": "Pmm2", "property": "electric field gradients and quadrupole couplings", "method": {"name": "r²SCAN", "program": "our DFT code", "known_error": "In our tests on 74 crystals, 83 quadrupole couplings of various elements lay typically 10% from the measured ones, and within 25% four times in five, though small ones can be far off."}, "notes": ["The gradients are for atoms at rest. Vzz is the tensor's principal value of largest size. A coupling is the size of eQVzz/h, for the isotope's tabulated quadrupole moment Q (Stone, IAEA, INDC(NDS)-0833, 2021). A site's number counts its element's sites in the structure's order."], "caution": "Some of these results are doubtful; see the notes after them.", "values": {"sites": {"Y1": {"Vzz_1e21_V_per_m2": -0.88, "asymmetry": 0.05}, "Y2": {"Vzz_1e21_V_per_m2": 0.55, "asymmetry": 0.86}, "Y3": {"Vzz_1e21_V_per_m2": 0.36, "asymmetry": 0.61}, "Y4": {"Vzz_1e21_V_per_m2": 2.59, "asymmetry": 0.17}, "Rh": {"Vzz_1e21_V_per_m2": -5.08, "asymmetry": 0.42}, "Pd1": {"Vzz_1e21_V_per_m2": -5.21, "asymmetry": 0.94, "Vzz_axis": "along b", "isotope": "105Pd", "quadrupole_coupling_size_MHz": 83.2, "highest_NQR_line_MHz": 22.2}, "Pd2": {"Vzz_1e21_V_per_m2": -5.2, "asymmetry": 0.87, "Vzz_axis": "along b", "isotope": "105Pd", "quadrupole_coupling_size_MHz": 82.9, "highest_NQR_line_MHz": 22.4}, "Pd3": {"Vzz_1e21_V_per_m2": -7.29, "asymmetry": 0.13, "Vzz_axis": "along b", "isotope": "105Pd", "quadrupole_coupling_size_MHz": 116, "highest_NQR_line_MHz": 34.8}}}, "structure": {"cell": {"a": 3.719, "b": 4.504, "c": 10.491}, "sites": [["Y", "1a", 0, 0, 0], ["Y", "1b", 0, 0.5, 0.2819], ["Y", "1c", 0.5, 0, 0.5136], ["Y", "1d", 0.5, 0.5, 0.7818], ["Rh", "1a", 0, 0, 0.7348], ["Pd", "1b", 0, 0.5, 0.5586], ["Pd", "1c", 0.5, 0, 0.2296], ["Pd", "1d", 0.5, 0.5, 0.0615]], "relaxed_in": "r²SCAN", "starting_structure": "a calculated one from the Alexandria database"}, "ground_state": {"method": "r²SCAN", "program": "our DFT code", "energy_above_hull_meV_per_atom": 11, "magnetic_order": "none"}, "notes_on_the_results": {"notes": ["By Löwdin's projections, Pd1's d orbitals hold 9.33 electrons, and dxy + dx²−y² − (dxz + dyz)/2 − dz² is +0.02, with z along the axis of Vzz; Pd2's d orbitals hold 9.35 electrons, and dxy + dx²−y² − (dxz + dyz)/2 − dz² is +0.03, with z along the axis of Vzz; Pd3's d orbitals hold 9.35 electrons, and dxy + dx²−y² − (dxz + dyz)/2 − dz² is +0.02, with z along the axis of Vzz. These counts move charge from anions to cations, so they compare only between sites with like neighbours, and to about 0.03 electron. A positive imbalance makes Vzz more positive, but uneven p orbitals, which aren't counted, often outweigh it.", "The gradient at Pd1, Pd2 and Pd3 is what is left of large parts that cancel. In our repeats of gradients over 0.3 × 10²¹ V/m² that passed our other checks, our DFT code's and VASP's sizes differed by over a quarter at 3 of 36 sites of Pd and 12 of 55 of Pt.", "At Y1, Y2, Y3, Y4 and Rh, a coarser mesh of k-points may change the gradient by up to a quarter, or by 0.04 × 10²¹ V/m² where it is small.", "Where the asymmetry is near 1, Vzz's sign and axis say little."]}, "run_times": {"this_property": ["Our DFT code, r²SCAN single point with electric field gradients, 2 runs (8 atoms): 15 s (1,080 k-points) and 40 s (2,244 k-points) on 16 vCPUs (AMD EPYC).", "Our DFT code, r²SCAN single point (8 atoms, 504 k-points): 45 s on 4 vCPUs (AMD EPYC).", "Together these used 18 vCPU-minutes."]}}